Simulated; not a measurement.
{"formula": "Zr3TaFe4", "space_group": "P4/mmm", "property": "electric field gradients and quadrupole couplings", "method": {"name": "r²SCAN", "program": "dft", "known_error": "In our tests on 74 crystals, none a known magnet or with a U, 83 quadrupole couplings lay typically 10% from the measured ones, but small ones can be far off, and in four salts with nearly degenerate d orbitals Fe's Mössbauer splittings were mostly 1.6 to 3 times too large."}, "notes": ["The gradients are for atoms at rest. Vzz is the tensor's principal value of largest size. A coupling is the size of eQVzz/h, for the isotope's tabulated quadrupole moment Q (Stone, IAEA, INDC(NDS)-0833, 2021). A site's number counts its element's sites in the structure's order.", "Spin–orbit coupling is left out, which can move the gradients at and beside Ta. In our tests it moved some heavy elements' by next to nothing, and Bi's in Bi₂Se₃ by over half.", "The gradients are those of the magnetic state, whose order, uneven filling of the orbitals or slight distortion can give a site a gradient or an asymmetry that the structure's symmetry forbids. Where it makes a site's atoms differ, the largest is given. An NQR line leaves out the hyperfine field of that order, which would split it.", "The remaining notes are on the crystal's structure and ground state.", "r²SCAN puts the magnetic metals Cr, Fe and Co too low in energy beside many of their compounds, so one that has been made can seem unstable, most of all where that element is among its competing phases.", "r²SCAN can give a metal moments that are too large, or that the real one lacks, and can choose the wrong order."], "caution": "Some of these results are doubtful; see the notes after them.", "values": {"sites": {"Zr1": {"Vzz_1e21_V_per_m2": -2.24, "asymmetry": 0.94, "isotope": "91Zr", "quadrupole_coupling_size_MHz": 9.54, "highest_NQR_line_MHz": 2.55}, "Zr2": {"Vzz_1e21_V_per_m2": -2.53, "asymmetry": 0.9, "isotope": "91Zr", "quadrupole_coupling_size_MHz": 10.8, "highest_NQR_line_MHz": 2.9}, "Ta": {"Vzz_1e21_V_per_m2": -5.28, "asymmetry": 0.76, "Vzz_axis": "at right angles to c", "isotope": "181Ta", "quadrupole_coupling_size_MHz": 405, "highest_NQR_line_MHz": 81.3}, "Fe1": {"Vzz_1e21_V_per_m2": 1.73, "asymmetry": 0.88}, "Fe2": {"Vzz_1e21_V_per_m2": -0.89, "asymmetry": 0.91}}}, "structure": {"cell": {"a": 3.132, "c": 12.758}, "sites": [["Zr", "1a", 0, 0, 0], ["Zr", "2g", 0, 0, 0.2521], ["Ta", "1b", 0, 0, 0.5], ["Fe", "2h", 0.5, 0.5, 0.1276], ["Fe", "2h", 0.5, 0.5, 0.386]], "relaxed_in": "r²SCAN", "starting_structure": "a calculated one from the Alexandria database"}, "ground_state": {"method": "r²SCAN", "program": "dft", "energy_above_hull_meV_per_atom": 119, "magnetic_order": "antiferromagnetic"}, "notes_on_the_results": {"notes": ["By Löwdin's projections, Ta's d orbitals hold 4.11 electrons, and dxy + dx²−y² − (dxz + dyz)/2 − dz² is 0.00, with z along the axis of Vzz. These counts move charge from anions to cations, so they compare only between sites with like neighbours, and to about 0.03 electron. A positive imbalance makes Vzz more positive, but uneven p orbitals, which aren't counted, often outweigh it.", "At Zr1, Zr2, Fe1 and Fe2, a coarser mesh of k-points may change the gradient by up to a quarter, or by 0.04 × 10²¹ V/m² where it is small.", "Where the asymmetry is near 1, Vzz's sign and axis say little.", "The remaining notes are on the crystal's structure and ground state.", "In its magnetic order, a distortion strains the crystal by up to 1.0%, which is averaged out in the structure that is given."]}, "run_times": {"this_property": ["r²SCAN single point with electric field gradients, 2 runs (16 atoms, spin-polarised): 32 s (360 k-points) and 59 s (784 k-points) on 16 vCPUs (AMD EPYC).", "r²SCAN single point (16 atoms, 392 k-points, spin-polarised): 46 s on 16 vCPUs (AMD EPYC).", "Together these used 37 vCPU-minutes."]}}